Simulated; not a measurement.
{"material": "amorphous SiO₂/largely crystalline HfO₂ with an oxide layer of 75% Lu and 25% Dy", "family": "dipole layers between amorphous silica and largely crystalline hafnia", "design": {"dopant": "Dy", "codopant": "Lu", "share": 75}, "added_cations_1e14_per_cm2": {"Dy": 1.81, "Lu": 5.44}, "method": "Learned potentials made this structure. NEP89 quenched the two films, and PET-MAD relaxed them, and then, with every mass set to 25 u, melted the middle of the stack at 5000 K, held it at 3200 K for 4.5 ps, cooled it to 1400 K in 9 ps and then to 100 K, and relaxed it. r²SCAN in our DFT code at 500 eV (PAW, Γ point, dipole correction) then relaxed it for up to 12 steps, towards 0.12 eV/Å. Atoms tagged 0 stayed where the potentials put them, and those tagged 2 moved as one body. The undoped stacks' and crystalline oxides' values were calculated beforehand in our DFT code, with the same PAW files. A threshold shift is the vacuum step of a blank, which is the same stack with a layer of HfO₂, less this stack's. The learned potential is poor for open 4f shells, so it melted Y in place of Dy, and only the DFT relaxation tells the two apart. There Dy is trivalent, with its 4f electrons held in the core, so their levels are left out of the gap.", "check_against_measurements": "This method missed its check: for six elements, differences between mean shifts were 0.32 V off, where 0.25 was allowed and predicting no change gives 0.44. That supports a large change's direction, and not its size. The other quantities are unchecked. Measured with Dy alone, in other stacks: about −0.25 V from a 1 nm cap, of which an unknown share reached the interface (Van Elshocht et al., Journal of Vacuum Science and Technology B 27, 209, 2009). No measured shift was compared for Lu.", "limits": "There is no silicon channel, gate metal or fixed charge, and the layer was put at the interface by hand. The potentials have no explicit long-range electrostatics. PET-MAD's energies favour large dipoles more than r²SCAN's do, so it probably exaggerates differences between layers. The slab's free faces can set its gap. The melt's height is fixed by an assumed volume for each oxide, which the added thickness mostly repeats.", "note": "This is one small glass. Its step scatters from glass to glass by 0.6 to 1.2 V, depending on the layer, so only the mean of many is a prediction. A state's shares are as our DFT code divides it among the atoms, and another division would give other shares.", "caution": "Some of these results are doubtful; see the notes after them.", "zero_of_the_shifts": "The blank only adds HfO₂ to HfO₂, which should shift nothing, yet its vacuum step lies 0.26 ± 0.05 V from that of the stack with no layer, for an unknown cause. So the zero of these shifts is unsure by about that much, and those from the blank were mostly more negative than the measured ones.", "threshold_shift_of_all_cells_V": {"mean": -0.384, "standard_error": 0.072, "cells": 127, "mean_from_the_stack_with_no_layer": -0.117}, "r2SCAN": {"vacuum_step_hafnia_less_silica_eV": -1.127, "slab_gap_eV": 4.542, "highest_filled_state_shares": {"O": 0.95, "Si": 0.0, "Hf": 0.05, "Lu": 0.0, "Dy": 0.0}, "lowest_empty_state_shares": {"O": 0.39, "Si": 0.0, "Hf": 0.61, "Lu": 0.0, "Dy": 0.0}, "threshold_shift_V": 0.36, "largest_force_left_eV_per_angstrom": 0.081, "dopants": {"Dy": {"effective_coordination_number": 5.15, "oxygen_bond_angstrom": 2.276, "share_of_its_oxygens_on_Si": 0.18, "share_of_its_oxygens_on_Hf": 0.82}, "Lu": {"effective_coordination_number": 5.02, "oxygen_bond_angstrom": 2.197, "share_of_its_oxygens_on_Si": 0.57, "share_of_its_oxygens_on_Hf": 0.48}}, "Si_O_Si_bridges": 41, "oxygens_on_one_Si": 14, "O_O_bonds": 0}, "structure_from_the_learned_potentials": {"cell_angstrom": [10.5, 10.5, 29.0], "elements": "O Si Si O O Si Si O O Si O O O O O O Si Si O O O O O Si O O O O O Si O O Si Si Si O O O O O Si O Si O O Si O Si O O O O O O Si Si Si O Si O Si O O O O O Si Si Si O O O O O Hf O O O O O Hf O Hf O Hf O O O O Hf O O O O O Hf O Hf Hf O Hf O O Hf Hf O O O O Hf O O Hf O O Hf Hf O Hf Hf O Hf Hf O O O Hf O O O O Hf O Hf O O Hf Hf O O O O O O O Lu O O Lu Lu O O Lu Lu O Dy Lu Dy O O O O O O", "tags": "10001001011011011111001100001111101001110010110010011001110010110010011122221221212122121122222112222121121211221221121211111121211221122211111111111111111111111111", "positions_angstrom": [[10.328, 4.641, 9.443], [0.858, 0.258, 6.527], [0.683, 7.931, 6.179], [0.767, 7.976, 7.809], [4.804, 5.484, 13.34], [5.648, 7.048, 6.433], [1.409, 3.101, 6.592], [5.637, 8.502, 11.818], [6.904, 7.275, 5.381], [2.508, 2.172, 11.463], [0.35, 9.132, 12.132], [8.52, 2.298, 8.054], [3.427, 1.826, 10.184], [4.241, 9.933, 9.921], [2.857, 6.079, 7.898], [2.008, 0.828, 12.256], [1.654, 7.808, 14.798], [4.801, 0.952, 10.237], [10.107, 6.939, 10.878], [1.992, 8.192, 9.747], [10.346, 3.455, 6.334], [1.143, 9.414, 5.645], [0.003, 0.439, 13.896], [9.75, 8.523, 11.148], [4.306, 6.373, 5.777], [8.108, 4.556, 6.833], [7.948, 8.412, 7.466], [8.141, 2.042, 5.581], [8.279, 8.616, 11.804], [7.342, 2.408, 9.292], [8.687, 4.996, 11.584], [7.037, 9.993, 13.706], [6.945, 8.625, 12.802], [8.178, 8.204, 5.845], [5.113, 8.615, 10.289], [1.36, 10.481, 8.049], [1.685, 6.778, 5.651], [1.254, 3.015, 10.826], [6.486, 8.994, 9.465], [2.052, 9.164, 13.943], [8.206, 0.493, 6.135], [6.148, 6.028, 7.581], [4.283, 3.937, 13.415], [6.993, 0.261, 7.229], [8.79, 10.212, 17.56], [1.159, 10.176, 13.045], [1.627, 2.932, 8.179], [8.802, 3.104, 6.658], [10.043, 9.365, 9.769], [5.395, 8.51, 7.163], [6.852, 3.969, 9.084], [7.892, 2.098, 10.772], [4.299, 7.238, 9.895], [9.749, 0.4, 6.649], [2.838, 5.842, 6.304], [1.323, 3.984, 9.508], [9.306, 5.646, 10.232], [5.708, 8.435, 16.372], [6.639, 9.308, 7.898], [1.596, 1.596, 5.959], [10.097, 1.872, 14.493], [2.412, 4.269, 6.019], [6.842, 7.288, 13.736], [5.916, 1.54, 9.187], [9.667, 7.594, 5.655], [8.064, 9.692, 5.14], [2.797, 6.765, 9.392], [0.899, 9.18, 8.9], [7.376, 5.182, 8.15], [8.273, 6.136, 9.107], [8.454, 2.229, 14.343], [2.213, 5.326, 10.051], [4.772, 6.603, 22.049], [4.442, 8.353, 23.86], [3.293, 10.103, 23.434], [7.251, 4.853, 23.813], [1.348, 6.092, 17.958], [9.695, 8.356, 23.857], [7.293, 10.107, 21.854], [10.384, 4.729, 16.328], [0.63, 1.353, 22.327], [0.547, 8.155, 15.897], [5.886, 4.852, 22.335], [8.77, 8.484, 19.789], [3.296, 3.103, 23.431], [1.998, 4.859, 23.81], [1.2, 6.374, 14.048], [7.299, 6.597, 21.852], [6.198, 4.875, 20.268], [7.68, 10.136, 19.749], [4.769, 3.103, 22.041], [4.768, 10.106, 22.049], [10.021, 6.607, 22.044], [1.997, 1.353, 23.8], [9.694, 4.859, 23.86], [2.116, 10.24, 19.719], [3.032, 7.195, 15.46], [8.549, 6.604, 23.437], [5.884, 1.356, 22.339], [9.692, 1.349, 23.855], [8.548, 3.104, 23.442], [6.201, 8.397, 20.177], [2.044, 3.107, 21.848], [2.253, 3.015, 19.683], [4.882, 5.068, 18.71], [7.3, 3.104, 21.856], [6.315, 10.163, 18.29], [10.02, 3.107, 22.052], [3.592, 2.871, 17.991], [10.103, 1.387, 18.111], [10.014, 10.104, 22.039], [7.253, 8.353, 23.806], [10.15, 4.833, 18.416], [2.044, 10.1, 21.847], [2.048, 6.603, 21.847], [7.484, 3.182, 19.675], [7.736, 6.658, 19.721], [4.438, 1.358, 23.86], [5.203, 8.384, 18.358], [3.296, 6.602, 23.435], [3.358, 4.737, 19.954], [4.851, 1.279, 18.558], [2.14, 6.457, 19.761], [6.009, 3.303, 18.262], [0.839, 4.856, 20.198], [3.771, 9.876, 18.547], [0.635, 4.858, 22.333], [5.498, 1.252, 16.471], [2.001, 8.355, 23.804], [8.652, 3.351, 17.827], [1.231, 8.327, 19.989], [8.548, 10.103, 23.436], [7.25, 1.358, 23.815], [8.662, 3.875, 15.769], [3.395, 1.36, 20.026], [4.441, 4.849, 23.854], [0.634, 8.357, 22.329], [5.882, 8.355, 22.335], [6.312, 6.558, 18.289], [8.69, 1.427, 19.635], [8.691, 4.808, 19.949], [0.812, 3.058, 18.283], [0.853, 1.346, 20.185], [6.154, 1.418, 20.168], [5.346, 0.932, 11.727], [7.042, 1.539, 12.622], [10.115, 1.901, 16.111], [3.856, 7.03, 18.967], [2.046, 5.242, 15.997], [5.115, 6.678, 15.283], [0.388, 3.105, 13.831], [0.923, 10.363, 18.11], [7.057, 5.188, 13.184], [5.094, 3.298, 16.147], [3.295, 3.286, 12.329], [10.252, 8.423, 17.86], [0.012, 4.968, 12.992], [6.959, 10.212, 16.102], [5.774, 3.181, 13.421], [6.75, 4.626, 15.528], [4.288, 5.284, 16.78], [3.456, 3.791, 14.825], [8.888, 5.116, 14.195], [9.091, 6.551, 18.152]]}, "structure_after_r2SCAN": {"cell_angstrom": [10.5, 10.5, 29.0], "elements": "O Si Si O O Si Si O O Si O O O O O O Si Si O O O O O Si O O O O O Si O O Si Si Si O O O O O Si O Si O O Si O Si O O O O O O Si Si Si O Si O Si O O O O O Si Si Si O O O O O Hf O O O O O Hf O Hf O Hf O O O O Hf O O O O O Hf O Hf Hf O Hf O O Hf Hf O O O O Hf O O Hf O O Hf Hf O Hf Hf O Hf Hf O O O Hf O O O O Hf O Hf O O Hf Hf O O O O O O O Lu O O Lu Lu O O Lu Lu O Dy Lu Dy O O O O O O", "tags": "10001001011011011111001100001111101001110010110010011001110010110010011122221221212122121122222112222121121211221221121211111121211221122211111111111111111111111111", "positions_angstrom": [[10.424, 4.689, 9.331], [0.858, 0.258, 6.527], [0.683, 7.931, 6.179], [0.767, 7.976, 7.809], [5.164, 5.517, 13.333], [5.648, 7.048, 6.433], [1.409, 3.101, 6.592], [5.733, 8.526, 11.846], [6.904, 7.275, 5.381], [2.682, 2.29, 11.439], [0.427, 9.213, 12.071], [8.52, 2.298, 8.054], [3.575, 1.958, 10.142], [4.275, 9.987, 10.018], [2.857, 6.079, 7.898], [2.178, 0.896, 12.119], [2.085, 7.839, 14.513], [4.889, 0.998, 10.27], [10.221, 6.97, 10.789], [2.02, 8.227, 9.734], [10.346, 3.455, 6.334], [1.143, 9.414, 5.645], [0.466, 0.36, 13.984], [9.858, 8.544, 11.091], [4.306, 6.373, 5.777], [8.108, 4.556, 6.833], [7.948, 8.412, 7.466], [8.141, 2.042, 5.581], [8.365, 8.623, 11.638], [7.388, 2.425, 9.297], [8.919, 4.95, 11.516], [7.296, 10.016, 13.578], [7.131, 8.651, 12.701], [8.178, 8.204, 5.845], [5.144, 8.653, 10.334], [1.36, 10.481, 8.049], [1.685, 6.778, 5.651], [1.39, 3.135, 10.85], [6.486, 9.016, 9.463], [2.475, 9.102, 13.526], [8.206, 0.493, 6.135], [6.148, 6.028, 7.581], [4.575, 3.997, 13.374], [6.993, 0.261, 7.229], [9.596, 10.436, 17.462], [1.442, 10.164, 12.892], [1.627, 2.932, 8.179], [8.802, 3.104, 6.658], [10.052, 9.413, 9.729], [5.395, 8.51, 7.163], [6.852, 3.969, 9.084], [8.0, 2.131, 10.751], [4.326, 7.284, 9.911], [9.749, 0.4, 6.649], [2.838, 5.842, 6.304], [1.398, 4.027, 9.472], [9.408, 5.666, 10.166], [6.353, 8.691, 16.186], [6.639, 9.308, 7.898], [1.596, 1.596, 5.959], [10.466, 1.824, 14.369], [2.412, 4.269, 6.019], [7.182, 7.311, 13.62], [6.004, 1.519, 9.198], [9.667, 7.594, 5.655], [8.064, 9.692, 5.14], [2.834, 6.805, 9.388], [0.899, 9.18, 8.9], [7.376, 5.182, 8.15], [8.304, 6.123, 9.095], [8.815, 2.026, 14.294], [2.257, 5.38, 10.076], [5.657, 6.868, 21.845], [5.327, 8.618, 23.656], [4.179, 10.368, 23.23], [8.136, 5.118, 23.609], [2.076, 6.395, 17.781], [10.58, 8.621, 23.653], [8.179, 10.372, 21.65], [11.071, 4.946, 16.165], [1.515, 1.618, 22.123], [1.0, 8.286, 15.59], [6.772, 5.117, 22.131], [9.624, 8.726, 19.614], [4.182, 3.368, 23.227], [2.884, 5.124, 23.606], [1.725, 6.369, 13.821], [8.185, 6.862, 21.648], [7.032, 5.157, 20.049], [8.539, 10.382, 19.525], [5.655, 3.368, 21.837], [5.653, 10.371, 21.845], [10.906, 6.872, 21.84], [2.882, 1.618, 23.596], [10.58, 5.124, 23.656], [2.942, 10.491, 19.514], [3.479, 7.376, 15.253], [9.435, 6.868, 23.233], [6.77, 1.62, 22.134], [10.578, 1.614, 23.651], [9.433, 3.369, 23.238], [7.059, 8.65, 19.982], [2.929, 3.372, 21.643], [3.082, 3.258, 19.442], [5.749, 5.362, 18.46], [8.185, 3.369, 21.652], [7.134, 10.405, 18.085], [10.905, 3.372, 21.848], [4.317, 2.975, 17.75], [10.915, 1.612, 17.968], [10.899, 10.368, 21.835], [8.138, 8.618, 23.602], [10.914, 5.083, 18.27], [2.929, 10.365, 21.643], [2.934, 6.868, 21.643], [8.272, 3.434, 19.481], [8.561, 6.92, 19.537], [5.324, 1.623, 23.656], [6.02, 8.647, 18.182], [4.182, 6.867, 23.231], [4.199, 4.978, 19.655], [5.659, 1.507, 18.4], [2.97, 6.701, 19.547], [6.735, 3.522, 18.088], [1.691, 5.095, 19.995], [4.588, 10.114, 18.394], [1.52, 5.122, 22.129], [6.231, 1.425, 16.292], [2.886, 8.62, 23.6], [9.4, 3.623, 17.698], [2.084, 8.582, 19.8], [9.433, 10.368, 23.232], [8.136, 1.622, 23.611], [9.415, 3.983, 15.628], [4.232, 1.614, 19.871], [5.326, 5.114, 23.65], [1.519, 8.622, 22.125], [6.768, 8.62, 22.131], [7.146, 6.837, 18.069], [9.533, 1.693, 19.478], [9.516, 5.061, 19.806], [1.607, 3.322, 18.043], [1.692, 1.61, 19.961], [7.012, 1.662, 19.971], [5.445, 1.017, 11.756], [7.221, 1.545, 12.606], [10.643, 2.109, 15.961], [4.667, 7.284, 18.726], [2.656, 5.375, 15.857], [5.53, 7.006, 15.113], [0.637, 3.077, 13.622], [1.746, 10.603, 17.899], [7.497, 5.176, 13.249], [5.696, 3.417, 15.937], [3.505, 3.402, 12.303], [11.063, 8.641, 17.67], [0.509, 4.971, 12.719], [7.698, 10.45, 15.903], [6.044, 3.202, 13.44], [7.464, 4.554, 15.388], [5.005, 5.493, 16.55], [3.826, 3.801, 14.807], [9.473, 5.214, 14.021], [9.881, 6.797, 17.981]]}, "notes_on_the_results": {"known_limit": "Where our DFT code holds a lanthanide's 4f shell in the core, it uses pslibrary's PAW files with an added f projector. That projector was set by agreement with VASP, so a repeat in VASP isn't wholly independent. "}, "run_times": ["melt and quench of 2 cells with the learned potential PET-MAD, 64 runs (164 atoms): 2,667 to 5,602 s each on 4 vCPUs (AMD EPYC, Intel Xeon).", "r²SCAN relaxation in our DFT code, 127 runs (164 atoms): 112 to 2,844 s each on 16 vCPUs (AMD EPYC, Intel Xeon).", "HSE06 single point in our DFT code, 4 runs (164 atoms): 563 to 2,771 s each on 16 vCPUs (AMD EPYC, Intel Xeon)."]}